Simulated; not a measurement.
{"formula": "SrCd2Ge2", "space_group": "I4/mmm", "property": "electric field gradients and quadrupole couplings", "method": {"name": "r²SCAN", "program": "dft", "known_error": "In our tests on 74 crystals, 83 quadrupole couplings of various elements lay typically 10% from the measured ones, and within 25% four times in five, though small ones can be far off."}, "notes": ["The gradients are for atoms at rest. Vzz is the tensor's principal value of largest size. A coupling is the size of eQVzz/h, for the isotope's tabulated quadrupole moment Q (Stone, IAEA, INDC(NDS)-0833, 2021)."], "caution": "Some of these results are doubtful; see the notes after them.", "structure": {"cell": {"a": 4.535, "c": 11.641}, "sites": [["Sr", "2a", 0, 0, 0], ["Cd", "4d", 0, 0.5, 0.25], ["Ge", "4e", 0, 0, 0.3913]], "relaxed_in": "r²SCAN", "starting_structure": "a measured one from the Crystallography Open Database"}, "values": {"sites": {"Sr": {"Vzz_1e21_V_per_m2": 1.92, "asymmetry": 0.0, "isotope": "87Sr", "quadrupole_coupling_size_MHz": 14.1, "highest_NQR_line_MHz": 2.35}, "Cd": {"Vzz_1e21_V_per_m2": -3.89, "asymmetry": 0.0}, "Ge": {"Vzz_1e21_V_per_m2": 7.35, "asymmetry": 0.0, "Vzz_axis": "along c (towards a neighbouring Ge)", "isotope": "73Ge", "quadrupole_coupling_size_MHz": 34.8, "highest_NQR_line_MHz": 5.8}}}, "ground_state": {"method": "r²SCAN", "program": "dft", "energy_above_hull_meV_per_atom": 16, "magnetic_order": "none"}, "notes_on_the_results": {"notes": ["By Löwdin's projections, Ge's p orbital along the axis of Vzz holds 0.99 electrons, and the two across it 1.25 each on average. These counts move charge from anions to cations, so they compare only between sites with like neighbours, and to about 0.03 electron. In our tests such counts followed large changes of a gradient, but not always those of about 10%.", "At Sr and Cd, a coarser mesh of k-points may change the gradient by up to a quarter, or by 0.04 × 10²¹ V/m² where it is small."]}, "run_times": {"this_property": ["r²SCAN single point with electric field gradients (5 atoms, 3,888 k-points): 10 s on 16 vCPUs (AMD EPYC).", "r²SCAN single point with electric field gradients (5 atoms, 1,600 k-points): 16 s on 4 vCPUs (AMD EPYC).", "r²SCAN single point (5 atoms, 864 k-points): 17 s on 4 vCPUs (AMD EPYC).", "Together these used 4.9 vCPU-minutes."]}}